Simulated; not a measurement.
{"formula": "BaTi5O11", "space_group": "P2_1/c", "property": "the electronic and static permittivities, Born charges and optical vibrations at Γ", "method": {"name": "the dielectric response, starting from the crystal as relaxed in HSE06", "program": "our DFT code", "run_in": "HSE06", "by_quantity": ["birefringence: HSE06, of the electrons alone, at long wavelengths; in size", "refractive index: HSE06, of the electrons alone, at long wavelengths"], "in_general": "Perturbation theory gives the electronic permittivity and, except in most magnets, the Born charges. Where it can't take the ground state's functional, another stands in. Harmonic vibrations give the ions' part. Against measurements, r²SCAN's electronic permittivity was typically 5% off (HSE06's 2%), at worst 31% high or 66% low, and the top frequency 3%. Across 120 crystals, r²SCAN's static permittivity was typically 4% off below 20, and 21% above. Our DFT code gives the electrons' response and force constants. A repeat uses VASP. Our own scripts take slopes where runs give only forces or Berry phases, impose symmetry and sum rules, find the modes, and apply Gonze and Lee's formulas.", "caveats": ["Our DFT code calculated the response to a field and the vibrations at Γ by perturbation theory in HSE06, for the relaxed crystal. The force constants come from a coarser k-mesh than usual, and are corrected by the change that r²SCAN shows between the two. The field's k-mesh was a little too coarse. So the response is corrected by two thirds of the change that r²SCAN shows from that mesh to a converged one, since HSE06's electronic permittivity changed by about that share in our tests.", "Those differ slightly, which adds to the error of any difference between the runs, and can by itself fail a check."]}, "structure": {"cell": {"a": 7.527, "b": 14.06, "c": 9.937, "beta": 130.31}, "sites": [["Ba", "4e", 0.0382, 0.0814, 0.24], ["Ti", "4e", 0.0261, 0.6611, 0.6575], ["Ti", "4e", 0.2385, 0.176, 0.6892], ["Ti", "4e", 0.2974, 0.6614, 0.0529], ["Ti", "4e", 0.4749, 0.5097, 0.7293], ["Ti", "4e", 0.489, 0.1738, 0.069], ["O", "4e", 0.0215, 0.6046, 0.8414], ["O", "4e", 0.0124, 0.7472, 0.0078], ["O", "4e", 0.2112, 0.5716, 0.6718], ["O", "4e", 0.2337, 0.2389, 0.8697], ["O", "4e", 0.2468, 0.0871, 0.0234], ["O", "4e", 0.2691, 0.7405, 0.8763], ["O", "4e", 0.2823, 0.0831, 0.5863], ["O", "4e", 0.3017, 0.5911, 0.2301], ["O", "4e", 0.4786, 0.2409, 0.2415], ["O", "4e", 0.4987, 0.0987, 0.9114], ["O", "4e", 0.5066, 0.5745, 0.1088]], "relaxed_in": "HSE06", "starting_structure": "a measured one from the Crystallography Open Database"}, "values": {"electronic_permittivity": 4.89, "static_permittivity": 49.7, "refractive_index": 2.211, "birefringence": 0.061, "lowest_optical_vibration_at_Γ_in_cm⁻¹": 54, "highest_vibration_at_Γ_without_the_longitudinal_shift_in_cm⁻¹": 862, "highest_vibration_at_Γ_with_the_longitudinal_shift_in_cm⁻¹": 885}, "notes_on_the_results": {"notes": ["Our DFT code calculated the response to a field and the vibrations at Γ by perturbation theory in HSE06, for the relaxed crystal. The force constants come from a coarser k-mesh than usual, and are corrected by the change that r²SCAN shows between the two. The field's k-mesh was a little too coarse. So the response is corrected by two thirds of the change that r²SCAN shows from that mesh to a converged one, since HSE06's electronic permittivity changed by about that share in our tests. Uncorrected, its mean is 4.86.", "Electronic permittivity ε∞, with the ions held: 4.89 along b, and from 4.75 to 5.02 in the plane of a and c, with a mean of 4.89. Well below the gap and above the vibrations, the mean gives a refractive index of 2.211, and the birefringence is 0.061.", "Born charges in e, as means over directions, with their range over an element's sites: Ba +2.97, Ti +5.16 to +5.95, O −3.01 to −2.55.", "Static permittivity, with the ions free and the cell held: 48.5 along b, and from 40.5 to 60.1 in the plane of a and c, with a mean of 49.7. Of the 44.8 that the ions add to the mean, 4.55 comes from the vibration at 162 cm⁻¹ (kinetic energy 48% O and 48% Ti), 4.01 from that at 170 cm⁻¹ (56% Ti and 43% O) and 3.61 from that at 215 cm⁻¹ (60% O and 39% Ti). The lowest vibration that adds 0.1 or more is at 67 cm⁻¹ (83% Ba and 13% Ti), and adds 0.12. The polar vibrations' mean frequency, weighted by what each adds and taken over inverse squares, is 158 cm⁻¹.", "Optical vibrations at Γ, without the longitudinal shift, run from 54 to 862 cm⁻¹, and number 201. The lowest one's kinetic energy is 56% Ba, 32% Ti and 11% O, and the highest one's 79% O and 21% Ti. With the field that a long polar wave brings, the highest frequency in any direction is 885 cm⁻¹."]}, "run_times": {"this_calculation": ["Our DFT code, HSE06 DFPT Γ-point phonons with their ground state (68 atoms, 6 k-points): 51 min on 32 vCPUs (AMD EPYC).", "Our DFT code, r²SCAN DFPT Γ-point phonons with their ground state, 2 runs (68 atoms): 4.6 min (12 k-points) and 4.8 min (6 k-points) on 16 vCPUs (AMD EPYC).", "Our DFT code, HSE06 single point (68 atoms, 4 k-points): 32 s on 16 vCPUs (AMD EPYC).", "Our DFT code, HSE06 DFPT permittivity and Born charges with their ground state (68 atoms, 4 k-points): 17 min on 32 vCPUs (AMD EPYC).", "Our DFT code, r²SCAN DFPT permittivity and Born charges with their ground state (68 atoms, 4 k-points): 6.9 min on 16 vCPUs (Intel Xeon).", "Our DFT code, r²SCAN DFPT permittivity and Born charges with their ground state (68 atoms, 12 k-points, further k-points of its own for the field's response): 96 s on 16 vCPUs (AMD EPYC).", "Together these used 41 vCPU-hours."]}}